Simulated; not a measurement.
{"formula": "CaTi2O4", "space_group": "Pnma", "property": "band gap", "method": {"name": "HSE06, without phonons or spin–orbit coupling", "program": "dft", "known_error": "In our tests on seven magnetic oxides of Ti or V, HSE06's gap was 0.9 to 2.2 eV wider than the measured one."}, "notes": ["Whether the gap is direct is judged in the zone of the magnetic cell, which is twice as large as the crystal's primitive cell and folds its bands.", "HSE06 can hold up moments and open a false gap in a compound that is really a metal, as many with one d electron or a mixed valence are.", "The remaining notes are on the crystal's structure and ground state.", "r²SCAN+U can choose the wrong magnetic order, or give one to a crystal that really has none.", "A U can give moments to a compound with one d electron that really has none, as it does the metal SrVO₃, and VO₂, whose ions really pair."], "structure": {"cell": {"a": 9.303, "b": 3.085, "c": 10.815}, "sites": [["Ca", "4c", 0.2444, 0.25, 0.1518], ["Ti", "4c", 0.0684, 0.25, 0.3883], ["Ti", "4c", 0.0812, 0.25, 0.8942], ["O", "4c", 0.0855, 0.25, 0.5693], ["O", "4c", 0.2854, 0.25, 0.8329], ["O", "4c", 0.385, 0.25, 0.5279], ["O", "4c", 0.4807, 0.25, 0.278]], "relaxed_in": "r²SCAN+U (U = 1.4 eV on Ti)", "starting_structure": "a calculated one from the Alexandria database"}, "values": {"band_gap_eV": 2.11, "gap_type": "indirect", "least_direct_gap_eV": 2.3, "sizes_of_the_largest_moments_within_atomic_spheres_μB": {"Ti": 0.67}}, "ground_state": {"method": "r²SCAN+U", "program": "dft", "energy_above_hull_meV_per_atom": 15, "band_gap_eV": 1.27, "magnetic_order": "antiferromagnetic"}, "notes_on_the_results": {"notes": ["The remaining notes are on the crystal's structure and ground state.", "The crystal lies 15 meV per atom above another structure of this formula, a measured one (COD 1008153) in space group Cmcm."]}, "run_times": {"this_property": ["HSE06 single point with band energies (56 atoms, 12 k-points, bands at 7 k-points, spin-polarised): 1.7 min on 32 vCPUs (AMD EPYC)."]}}